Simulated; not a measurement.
{"formula": "Sc4Ru3Ga", "space_group": "R-3m", "property": "Bader charges", "method": {"name": "r²SCAN, with Bader's analysis of the density", "program": "our DFT code", "known_error": "In our tests on over 100 crystals, our DFT code's and VASP's mean charges of an element differed by 0.01 e in the median, and by about 0.3 e at most, in perchlorates, where our DFT code's match a calculation with all the electrons."}, "notes": ["Sites are numbered by element in the order of the structure's list, and are given only where an element's atoms differ by 0.05 e or more.", "A Bader charge is not an oxidation state: in a salt it's usually smaller, and in an alloy it also counts how the atoms share the space.", "Our own script averages the atoms' charges, and gives any maximum of the density on a bond between two like atoms of a non-metal or metalloid to those atoms.", "Electrons between the atoms, as in an electride, count as an atom's unless the density has a maximum there."], "values": {"mean_charges_e": {"Sc": 1.48, "Ru": -1.63, "Ga": -1.04}, "charges_of_unlike_sites_e": {"Ru1": -1.57, "Ru2": -1.66}, "mean_basin_volumes_Å3": {"Sc": 10.3, "Ru": 23.9, "Ga": 21.2}}, "structure": {"cell": {"a": 4.561, "c": 22.357}, "sites": [["Sc", "6c", 0, 0, 0.1206], ["Sc", "6c", 0, 0, 0.3717], ["Ru", "3a", 0, 0, 0], ["Ru", "6c", 0, 0, 0.2479], ["Ga", "3b", 0, 0, 0.5]], "relaxed_in": "r²SCAN", "starting_structure": "a calculated one from the Alexandria database"}, "ground_state": {"method": "r²SCAN", "program": "our DFT code", "energy_above_hull_meV_per_atom": 7, "magnetic_order": "none"}, "run_times": {"this_property": ["Our DFT code, r²SCAN single point with Bader charges (8 atoms, 864 k-points): 26 s on 4 vCPUs (AMD EPYC)."]}}